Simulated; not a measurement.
{"formula": "KH2Cl3", "space_group": "C2/c", "property": "spin–orbit splittings at the band edges", "method": {"name": "r²SCAN with spin–orbit coupling", "program": "dft", "known_error": "In our tests on 11 semiconductors with no atom heavier than tellurium, r²SCAN's split-off energies were typically 5% under the measured ones (in Carrier and Wei, arXiv:cond-mat/0403409), while its gaps are usually too narrow, and its spin splittings have had only one test against measurement (Sakano et al., arXiv:1205.3005)."}, "notes": ["The bands, and so the gap, were made self-consistent with spin–orbit coupling, with no atom moved.", "The crystal has an inversion, which with time reversal keeps every level twofold, so no band's spins are split.", "Coordinates of k are in the reciprocal axes of the conventional cell.", "The remaining notes are on the crystal's structure and ground state.", "The gap of a halide in r²SCAN is typically 25 to 35% too narrow, by our tests."], "values": {"r²SCAN_gap_without_the_coupling_eV": 6.21, "r²SCAN_gap_with_the_coupling_eV": 6.21, "valence_top_at": "near k = (0, 0.08, 0)", "conduction_bottom_at": "Γ", "valence_spin_splitting_meV": 0, "valence_spin_splitting_coefficient_α_eV_Å": 0, "conduction_spin_splitting_meV": 0, "conduction_spin_splitting_coefficient_α_eV_Å": 0}, "structure": {"cell": {"a": 10.781, "b": 7.786, "c": 6.987, "beta": 113.14}, "sites": [["K", "4e", 0, 0.2338, 0.25], ["H", "8f", 0.1202, 0.3234, 0.7225], ["Cl", "4e", 0, 0.8337, 0.25], ["Cl", "8f", 0.1957, 0.4404, 0.6678]], "relaxed_in": "r²SCAN", "starting_structure": "a calculated one from the Alexandria database"}, "ground_state": {"method": "r²SCAN", "program": "dft", "energy_above_hull_meV_per_atom": 11, "magnetic_order": "none"}, "notes_on_the_results": {"notes": ["Without the coupling, neither edge is a threefold level that lies clear of the other bands, so no split-off energy is given."]}, "run_times": {"this_property": ["r²SCAN+SOC single point with band energies (12 atoms, 36 k-points, with a search for the band edges over many further k-points): 10 s on 16 vCPUs (AMD EPYC)."]}}